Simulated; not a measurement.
{"formula": "RbPO3", "space_group": "P2_1/c", "property": "elastic stiffness", "method": {"name": "r²SCAN, from the stresses under strains of about 1% with the atoms relaxed, at 0 K", "program": "dft", "known_error": "In our tests of r²SCAN on semiconductors and insulators without moments, the bulk modulus was typically 6% from the measured one (167 crystals), and the shear modulus 4%, mostly too high (57)."}, "notes": ["The constants are the independent ones, in Voigt's notation, with x along a and y in the plane of a and b.", "The first three moduli are a polycrystal's, as Hill's means of Reuss's and Voigt's bounds, and they give the sound speeds and the Debye temperature. The hydrostatic bulk modulus is a single crystal's, in the limit of zero pressure. The minimum conductivity is Cahill's estimate of what vibrations alone would carry in the same solid fully disordered, at high temperature, and isn't the crystal's.", "An elastically stable crystal can still have unstable vibrations.", "The remaining notes are on the crystal's structure and ground state.", "The gap in r²SCAN is typically 20 to 30% too narrow, by our tests."], "structure": {"cell": {"a": 6.49, "b": 4.234, "c": 13.142, "beta": 113.26}, "sites": [["Rb", "4e", 0.186, 0.1393, 0.4084], ["P", "4e", 0.3607, 0.507, 0.679], ["O", "4e", 0.1516, 0.1432, 0.1767], ["O", "4e", 0.3647, 0.6596, 0.5779], ["O", "4e", 0.4349, 0.7447, 0.2811]], "relaxed_in": "r²SCAN", "starting_structure": "a measured one from the Crystallography Open Database"}, "values": {"bulk_modulus_GPa": 29.2, "shear_modulus_GPa": 14.8, "young_modulus_GPa": 38.0, "poisson_ratio": 0.28, "elastically_stable": true, "elastic_constants_GPa": {"C11": 42.5, "C12": 15.8, "C13": 21.0, "C22": 66.1, "C23": 19.9, "C33": 47.1, "C44": 21.8, "C55": 15.0, "C66": 14.1, "C15": 1.4, "C25": 7.4, "C35": 2.8, "C46": 10.7}, "density_g_per_cm3": 3.29, "hydrostatic_bulk_modulus_GPa": 28.4, "bulk_modulus_bounds_GPa": [28.4, 29.9], "shear_modulus_bounds_GPa": [12.8, 16.8], "universal_anisotropy_index": 1.6, "bulk_over_shear_modulus": 1.97, "young_moduli_along_x_y_z_GPa": [32.3, 53.7, 34.3], "linear_compressibilities_along_x_y_z_per_TPa": [14.9, 9.08, 11.2], "longitudinal_sound_speed_km_per_s": 3.85, "transverse_sound_speed_km_per_s": 2.12, "mean_sound_speed_km_per_s": 2.36, "debye_temperature_K": 276, "minimum_lattice_thermal_conductivity_W_per_m_K": 0.69}, "ground_state": {"method": "r²SCAN", "program": "dft", "energy_above_hull_meV_per_atom": 0, "magnetic_order": "none"}, "run_times": {"this_property": ["r²SCAN relaxation in a fixed cell for the elastic constants, 9 runs (20 atoms, 60 k-points): from 10 s (2 steps) to 24 s (7 steps) on 16 vCPUs (AMD EPYC), summing to 2.5 min."]}}